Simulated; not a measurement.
{"formula": "K3MnCl7", "space_group": "P4/mbm", "property": "altermagnetism and spin splitting", "method": {"name": "r²SCAN+U+rVV10 (U = 1.7 eV on Mn)", "program": "dft", "known_error": "Its classing of a given order agreed with a second analysis for all 137 antiferromagnets in our tests, so it is as sure as the calculated order and structure."}, "notes": ["The remaining notes are on the crystal's structure and ground state.", "In our tests on five chlorides and bromides, the gap in r²SCAN with a U was up to 1.5 eV too narrow.", "r²SCAN+U+rVV10 can choose the wrong magnetic order, or give one to a crystal that really has none."], "structure": {"cell": {"a": 9.383, "c": 6.621}, "sites": [["K", "2a", 0, 0, 0], ["K", "4h", 0.1744, 0.6744, 0.5], ["Mn", "2d", 0, 0.5, 0], ["Cl", "2b", 0, 0, 0.5], ["Cl", "4g", 0.1713, 0.6713, 0], ["Cl", "8k", 0.3804, 0.8804, 0.2473]], "relaxed_in": "r²SCAN+U+rVV10 (U = 1.7 eV on Mn)", "starting_structure": "a calculated one from the Alexandria database"}, "values": {"is_altermagnet": false, "largest_spin_moment_within_a_sphere_μB": 3.14, "best_other_order_less_best_altermagnet_meV_per_magnetic_atom": -15}, "ground_state": {"method": "r²SCAN+U+rVV10", "program": "dft", "energy_above_hull_meV_per_atom": 57, "magnetic_order": "antiferromagnetic"}, "notes_on_the_results": {"notes": ["In the calculated order, spins are opposed in 1/3 of the Mn–Mn pairs at 6.63 Å and in 2/3 at 9.38 Å. The real crystal's pattern can be another.", "It isn't an altermagnet, since a translation takes one spin's atoms to the other's, which makes the two spins' bands the same at every k-point. Of the orders that were searched, the best altermagnet lies 15 meV per Mn higher. That compares the best order of each sort on the structure and k-points of the search's rougher runs, and so leaves out what each gains by relaxing."]}}